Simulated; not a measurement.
{"formula": "Sc3VO6", "space_group": "R-3", "property": "magnetocrystalline anisotropy and orbital moments", "method": {"name": "r²SCAN with spin–orbit coupling, by second variation with a local stand-in for r²SCAN's exchange–correlation kernel in the spins' response", "program": "dft", "known_error": "On insulators with first-row d³ or high-spin d⁵ ions in our tests, it missed the measured anisotropy by up to 0.35 meV per magnetic atom."}, "notes": ["These values belong to the calculated collinear order, which may well not be the real one, and another order would have others.", "The finest k-mesh has 1,728 points, with 131 empty bands and a smearing of 0.1 eV.", "An element's sites are numbered as they come in the structure.", "The remaining notes are on the crystal's structure and ground state.", "In our tests on oxides, the gap in r²SCAN with a U missed measured ones by 0.5 eV on average, and was about as often too wide as too narrow.", "r²SCAN+U can choose the wrong magnetic order, or give one to a crystal that really has none."], "caution": "Some of these results are doubtful; see the notes after them.", "values": {"anisotropy_constant_MJ_per_m3": null}, "structure": {"cell": {"a": 8.817, "c": 10.244}, "sites": [["Sc", "18f", 0.0427, 0.2678, 0.2046], ["V", "3a", 0, 0, 0], ["V", "3b", 0, 0, 0.5], ["O", "18f", 0.0243, 0.2101, 0.4002], ["O", "18f", 0.027, 0.1873, 0.8768]], "relaxed_in": "r²SCAN+U (U = 1 eV on V)", "starting_structure": "a calculated one from the Alexandria database"}, "ground_state": {"method": "r²SCAN+U", "program": "dft", "energy_above_hull_meV_per_atom": 3, "magnetic_order": "ferromagnetic", "kind_of_order_is_decided_in_this_method": false}, "notes_on_the_results": {"notes": ["None of the figures below is given as a value, since r²SCAN loses the gap that the crystal has in its ground state.", "Spin–orbit coupling is added to the collinear state by second variation. In r²SCAN the spin moments within atomic spheres are V1 1.44, V2 1.56 μB. This calculation leaves out the U, so its moments and gap differ from the ground state's. The net spin moment gives μ₀M = 0.20 T.", "The spins come out lying in the plane at right angles to c. Along c they cost 0.243 meV per magnetic atom more, so K = −0.339 MJ/m³, to within about 0.133 from the k-points and their smearing.", "Orbital moments within atomic spheres, in second variation, with the spins along c and then along a, and positive where parallel to the atom's spin: V1 −0.022 and −0.032; V2 −0.067 and −0.117 μB.", "The remaining notes are on the crystal's structure and ground state.", "The magnetic order is undecided, since the lowest states are too close to rank with confidence.", "The gap depends on the order: in r²SCAN+U and on the same k-points, another state, with opposed spins and no net moment, has a gap that is 0.17 eV wider."]}, "run_times": {"this_property": ["r²SCAN single point with force-theorem magnetic anisotropy, stopped by an error, 2 runs (20 atoms, 54 k-points, spin-polarised): 15 to 25 s each on 16 vCPUs (AMD EPYC).", "r²SCAN single point with force-theorem magnetic anisotropy, 3 runs (20 atoms, spin-polarised): from 18 s (54 k-points) to 2.4 min (6×6×6 k-mesh, 12×12×12 k-mesh for the non-self-consistent bands) on 16 vCPUs (AMD EPYC), summing to 3.4 min.", "pymatgen, Ewald sums of magnetic dipoles: 1 s on 4 vCPUs (Intel Xeon).", "Together these used 65 vCPU-minutes."]}}